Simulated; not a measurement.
{"series": "Capture at the levels of v_Al in wurtzite AlN", "what_changes": "the charge", "about": "These values are gathered from the members' own records, and the series may have further members that aren't given here. A pair of members is compared in the methods that have both. The methods disagree on it if two put it in opposite orders, each by more than any stated margin, and it's otherwise too close to tell if one is within that margin. Signs are counted likewise. A percentage is null where the mean size is within the margin. Agreement between methods doesn't show that they're right.", "quantities": [{"quantity": "the level above the valence band, in eV", "methods_and_checks": ["DFT, in supercells of 120 to 224 sites, with the screened hybrid HSE06, r²SCAN with 1/ε∞ of exact exchange (DD-r²SCAN), the middle-range hybrid HISS and plain r²SCAN. Each has its own band edges and its own curves, along the line between the two charges' minima. A small v is a vacancy. HSE06's levels passed their lab check, missing 55 measured ones, mostly in Si, Ge and GaN, by 0.13 eV on average (10% of the gap), while HISS's and r²SCAN's failed it. HSE06's differences within a host missed by 0.14 eV, nearly their own mean size, its only three in oxides were about 0.4 eV too shallow, and no gate oxide or silicon nitride was checked."], "members": [{"member": "(+1/0)", "note": "Its own record has further notes.", "HSE06": 1.01, "DD-r²SCAN": 1.66, "HISS": 1.67, "r²SCAN": 0.33}, {"member": "(0/-1)", "note": "Its own record has further notes.", "DD-r²SCAN": 2.51, "HISS": 2.44, "r²SCAN": 1.52}, {"member": "(-1/-2)", "note": "Its own record has further notes.", "HSE06": 2.4, "DD-r²SCAN": 2.96, "HISS": 2.9, "r²SCAN": 1.92}, {"member": "(-2/-3)", "note": "Its own record has further notes.", "HSE06": 2.8, "DD-r²SCAN": 3.38, "HISS": 3.33, "r²SCAN": 2.32}]}, {"quantity": "the mean of the two charges' relaxation energies, in eV", "methods_and_checks": ["DFT, in supercells of 120 to 224 sites, with the screened hybrid HSE06, r²SCAN with 1/ε∞ of exact exchange (DD-r²SCAN), the middle-range hybrid HISS and plain r²SCAN. Each has its own band edges and its own curves, along the line between the two charges' minima. A small v is a vacancy. These missed their lab check: 20 in HSE06, mostly in GaN, were too large by 0.17 eV on average (53% of their mean), as an offset and not a factor, though changes within a host were good to 28%."], "members": [{"member": "(+1/0)", "note": "Its own record has further notes. In DD-r²SCAN and HISS v_Al(0) changes its electronic state on the way to the conduction band, probably as its remaining hole hops to the carrier's atom.", "HSE06": 0.45, "r²SCAN": 0.4}, {"member": "(0/-1)", "note": "Its own record has further notes.", "HSE06": 0.64, "DD-r²SCAN": 0.71, "HISS": 0.82, "r²SCAN": 0.49}, {"member": "(-1/-2)", "note": "Its own record has further notes.", "DD-r²SCAN": 0.81, "HISS": 0.89, "r²SCAN": 0.49}, {"member": "(-2/-3)", "note": "Its own record has further notes.", "HSE06": 0.74, "DD-r²SCAN": 0.86, "HISS": 0.91}]}, {"quantity": "the classical barrier to capturing an electron, in eV, where the level is in the gap and the curves give one under 2.5", "methods_and_checks": ["DFT, in supercells of 120 to 224 sites, with the screened hybrid HSE06, r²SCAN with 1/ε∞ of exact exchange (DD-r²SCAN), the middle-range hybrid HISS and plain r²SCAN. Each has its own band edges and its own curves, along the line between the two charges' minima. A small v is a vacancy. These missed their lab check: half of 16 in HSE06 were 0.12 to 2.3 eV where the measured activation energy is under 0.09, so a high one doesn't show that the real capture is slow."], "members": [{"member": "(+1/0)", "note": "Its own record has further notes. HSE06's is over 2.5."}, {"member": "(0/-1)", "note": "Its own record has further notes. HSE06's is over 2.5."}, {"member": "(-1/-2)", "note": "Its own record has further notes. HSE06's is 2.0 to over 2.5, by where the extension begins. HISS's rests on an extended curve. In HSE06 the range of the electron's barrier includes an extension from a point at which two orbitals seem to mix, which tends to be too high."}, {"member": "(-2/-3)", "note": "Its own record has further notes."}]}, {"quantity": "the classical barrier to capturing a hole, in eV, where the level is in the gap and the curves give one under 2.5", "methods_and_checks": ["DFT, in supercells of 120 to 224 sites, with the screened hybrid HSE06, r²SCAN with 1/ε∞ of exact exchange (DD-r²SCAN), the middle-range hybrid HISS and plain r²SCAN. Each has its own band edges and its own curves, along the line between the two charges' minima. A small v is a vacancy. These missed their lab check: half of 16 in HSE06 were 0.12 to 2.3 eV where the measured activation energy is under 0.09, so a high one doesn't show that the real capture is slow."], "members": [{"member": "(+1/0)", "note": "Its own record has further notes.", "r²SCAN": 0.0}, {"member": "(0/-1)", "note": "Its own record has further notes. HISS's and r²SCAN's rest on an extended curve."}, {"member": "(-1/-2)", "note": "Its own record has further notes. HSE06's is 1.1 to 2.0, by where the extension begins. DD-r²SCAN's, HISS's and r²SCAN's rest on an extended curve. In HSE06 the range of the hole's barrier includes an extension from a point at which two orbitals seem to mix, which tends to be too high."}, {"member": "(-2/-3)", "note": "Its own record has further notes. HSE06's and HISS's rest on an extended curve."}]}]}